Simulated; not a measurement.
{"formula": "Na2CO3", "space_group": "C2/m", "property": "surface energy and band edges", "of": {"face": "(1 1 0)", "terminations": ["half a plane of Na, with O at 0.84 Å beneath it as cut", "half a plane of Na, with O at 0.84 Å beneath it as cut"]}, "method": {"name": "r²SCAN on a slab, with HSE06 for the band edges that are marked so", "program": "dft", "known_error": "In our tests on ten faces, ionisation energies were on average 0.4 eV off in HSE06 and 0.8 in r²SCAN, and up to 1.1 and 1.7 too low (MgO), and seven faces' affinities 0.3 and 0.4 eV off on average, and up to 0.9 and 1.2; the surface energy is untested."}, "notes": ["The cut leaves half of one plane on each side, and a face that ends in a whole plane can have very different values.", "The cut breaks 33.4 Na–O (2.28 to 2.70 Å) bonds per nm², for the two new faces together.", "The slab's two sides end in the same planes, but their atoms may lie differently, so its energy and stress are their means, and any pair of numbers has one for each.", "The slab is bare and stoichiometric. A learned potential (PET-OMat) chose its cut and starting positions, from which r²SCAN relaxed it, with its middle held. A reconstruction may have been missed.", "The remaining notes are on the crystal's structure and ground state.", "The gap in r²SCAN is typically 20 to 30% too narrow, by our tests."], "caution": "Some of these results are doubtful; see the notes after them.", "values": {"mean_surface_energy_J_per_m2": 0.49, "ionisation_energy_eV": [4.43, 4.37], "electron_affinity_eV": [-0.41, -0.47], "ionisation_energy_hse06_eV": [5.35, 5.29], "electron_affinity_hse06_eV": [-0.67, -0.72], "mean_tensile_surface_stress_averaged_over_directions_N_per_m": 0.1, "outer_atoms_move_out_from_slab_middle_A": [{"Na": -0.27}, {"Na": -0.27}]}, "structure": {"cell": {"a": 8.813, "b": 5.276, "c": 5.949, "beta": 103.11}, "sites": [["Na", "2a", 0, 0, 0], ["Na", "2c", 0, 0, 0.5], ["Na", "4i", 0.3312, 0, 0.2603], ["C", "4i", 0.3361, 0, 0.7504], ["O", "4i", 0.2125, 0, 0.8312], ["O", "8j", 0.1017, 0.2892, 0.2914]], "relaxed_in": "r²SCAN", "starting_structure": "a calculated one from the Materials Project", "slab": {"atoms": 60, "thickness_A": 22.5, "surface_cell": {"a": 5.14, "b": 5.95, "gamma": 101.2}}}, "ground_state": {"method": "r²SCAN", "program": "dft", "energy_above_hull_meV_per_atom": 0, "magnetic_order": "none"}, "notes_on_the_results": {"notes": ["Relaxing moves O atoms by up to 1.5 Å, so the values are of a face that has rearranged, and may no longer end as it was cut.", "Relaxed in a learned potential, the crystal itself gains a little by distorting, which may have lowered this surface energy by up to 0.02 J/m².", "The slab's lowest empty level lies 0.8 eV below the crystal's conduction band. It isn't counted as a state of the face, since it is bound by under 0.7 eV, if at all, and so probably spreads into the vacuum."]}, "run_times": {"this_property": ["The learned potential PET-OMat, first guess at the structure, which DFT may not use (12 atoms): 8 s on 4 vCPUs (Intel Xeon).", "The learned potential PET-OMat, screening and relaxations of candidate slabs, 3 runs (at most 128 atoms): from 3.5 min (1 face) to 16 min (13 faces) on 16 vCPUs, summing to 25 min.", "r²SCAN relaxation in a fixed cell, 2 runs (cell with vacuum): 41 s (48 atoms, 8 k-points, 6 steps) and 77 s (36 atoms, 12 k-points, 8 steps) on 4 vCPUs (Intel Xeon 6975P-C).", "r²SCAN relaxation in a fixed cell, 8 runs (cell with vacuum): from 31 s (48 atoms, 8 k-points, 7 steps) to 67 s (120 atoms, 6 k-points, 8 steps) on 16 vCPUs (AMD EPYC), summing to 5.4 min.", "r²SCAN single point, 5 runs: from 8 s (12 atoms, 88 k-points) to 64 s (48 atoms, 12 k-points, cell with vacuum) on 4 vCPUs, summing to 2.3 min.", "r²SCAN single point, 14 runs: from 7 s (24 atoms, 48 k-points) to 42 s (120 atoms, 8 k-points, cell with vacuum) on 16 vCPUs (AMD EPYC), summing to 4.8 min.", "r²SCAN single point with band energies, 5 runs (cell with vacuum): from 44 s (72 atoms, 12 k-points, bands at 22 k-points) to 90 s (60 atoms, 16 k-points, bands at 38 k-points) on 16 vCPUs (AMD EPYC), summing to 5.3 min.", "r²SCAN single point with band energies (12 atoms, 48 k-points, bands at 1 k-point): 6 s on 4 vCPUs (AMD EPYC).", "HSE06 single point with band energies (12 atoms, 48 k-points, bands at 1 k-point): 9 s on 16 vCPUs (AMD EPYC).", "HSE06 single point, 4 runs (cell with vacuum): from 32 s (36 atoms, 9 k-points) to 95 s (60 atoms, 6 k-points) on 16 vCPUs (AMD EPYC), summing to 4.2 min.", "Together these used 12 vCPU-hours.", "These runs were for 5 cuts of its faces together."]}}